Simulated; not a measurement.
{"formula": "BaNi4Bi12", "space_group": "Im-3", "property": "optical response and colour of a metal", "method": {"name": "r²SCAN+rVV10", "program": "dft", "known_error": "In our tests on 21 metals, its reflectance near 633 nm missed the measured one by 4 percentage points in the median, but by 19 to 28 in copper, TiN and AuAl₂, and in an earlier test by 38 in VN."}, "notes": ["The spectrum is that of independent particles, without local fields or spin–orbit coupling. The free electrons' damping isn't calculated, but taken as 0.1 eV. The transitions between bands are smeared by 0.1 eV, and their lifetimes, which would smooth peaks and dips, are left out.", "A reflectance is a flat surface's at normal incidence, and the colour is that of its mirror reflection in daylight. They and ε are means over polarisations. The film is free-standing and has that mean ε, and the sunlight is AM1.5G. The sphere is far smaller than the wavelength, and a value for a range is a mean over photon energy. The dip is the lowest clear local minimum from 390 to 750 nm, and its place is only rough.", "The lowest plasmon is taken as the first energy at which ε₁ rises through zero with an ε₂ under 2, or under 5 if that zero is sharp. The strongest peak of energy loss can lie far higher. Over 8 eV ε₁ often grazes zero, so the plasmon can be many eV wide, and another zero could have counted. Its energy hasn't been tested against measurement."], "values": {"unscreened_plasma_energy_of_free_electrons_eV": 3.88, "lowest_plasmon_eV": 14.23, "interband_onset_eV": null, "reflectance_percent": {"450 nm": 62, "550 nm": 60, "633 nm": 65, "650 nm": 66}, "permittivity_at_633_nm": {"ε1": -9.9, "ε2": 24}, "dip_in_reflectance": {"wavelength_nm": 520, "reflectance_percent": 59}, "interband_ε2": {"0.5 eV": 83, "0.75 eV": 45, "1 eV": 40, "1.25 eV": 46, "1.5 eV": 41, "2 eV": 23, "3 eV": 17, "5 eV": 5.1}, "plasmonic_quality_−ε1/ε2_at_633_nm": 0.41, "colour_CIELAB": {"L*": 82, "a*": 4, "b*": 0, "C*": 4}, "sunlight_absorbed_by_an_opaque_piece_percent": 34, "daylight_through_a_10_nm_film_percent": 19, "absorption_of_a_small_sphere_in_water_um2_per_um3": {"400 to 700 nm": 12, "700 to 1350 nm": 3.5}, "mean_interband_ε2_from_800_to_2500_nm": 47}, "structure": {"cell": {"a": 9.655}, "sites": [["Ba", "2a", 0, 0, 0], ["Ni", "8c", 0.25, 0.25, 0.25], ["Bi", "24g", 0, 0.1652, 0.3359]], "relaxed_in": "r²SCAN+rVV10", "starting_structure": "a calculated one from the Alexandria database"}, "ground_state": {"method": "r²SCAN+rVV10", "program": "dft", "energy_above_hull_meV_per_atom": 9, "magnetic_order": "none"}, "notes_on_the_results": {"notes": ["The mean ε₁ first rises through zero at 1.01 eV, but with an ε₂ of 42 that is too damped to count as a plasmon. The lowest zero that is sharp, or has little loss, is the plasmon at 14.23 eV.", "The mean ε₂ of the transitions between bands is already over 1 at 0.3 eV, the lowest energy that is looked at, so no onset is given. A clear window, in which it stays under 1 just above the plasmon, is looked for only where the plasmon lies under 5 eV.", "The absorption of a small sphere of it in water has no strong, clear peak between 0.5 and 5 eV, but rises to 99 μm² per μm³ by 5 eV. The sphere's plasmon needs ε₁ near −3.5 and a small ε₂."]}, "run_times": {"this_property": ["r²SCAN+rVV10 single point with independent-particle optics (17 atoms, 6×6×6 k-mesh, 282 bands, k·p interpolation between the k-points): 55 s on 16 vCPUs (AMD EPYC)."]}}